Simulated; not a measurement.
{"formula": "Sc9Te2", "space_group": "Cmc2_1", "property": "orbital make-up of the electronic states", "method": {"name": "r²SCAN, with Löwdin's projections of the states", "program": "our DFT code", "known_error": "In our tests on 61 crystals, our DFT code and VASP agreed within 0.05 eV on a centre and 1 point on a share nine times in ten, but another choice of orbitals often changes a share by 10 to 60% of itself, and typically moves a centre by 0.1 eV, or by 0.3 for an early metal's d and 0.7 for a metal's p."}, "notes": ["Our DFT code projects the states on free atoms' orbitals, made orthogonal by Löwdin's method, and our own script averages over energy, so counts and shares are approximate.", "A shell's centre is the mean energy of the middle 80% of its filled states, over all its element's atoms, and its marks are the means around their 10% and 90% points. Its count includes its share of the bonds, so a formally empty shell has one too.", "Energies are from the Fermi level, and states are counted down to −17 eV. A shell may have gaps between its marks, so its centre is a mean and needn't be a level. Weight in a distant band can pull a mark far out, and the centre too.", "Densities of states are of both spins, and are converged to about 5%, except beside narrow peaks and in dips. Those at the Fermi level are averaged over about 0.1 eV, so beside a steep edge they take in its tail.", "The rest of the states lies in shells that aren't named, such as most elements' outer s, or in no orbital, as between the atoms. Most metals' empty p shells aren't projected on, so their neighbours' counts and shares take in part of that weight.", "The d shell of Sc is wide enough to take in part of the neighbours' states, so its weight in the filled states and at the Fermi level can be too high.", "These states are calculated without spin–orbit coupling, which would split Te 5p."], "caution": "The crystal's structure or ground state is in some doubt; see the notes after the results.", "values": {"filled_shells": {"Sc 3d": {"electrons_per_atom": 1.9, "centre_eV": -0.95, "lower_mark_eV": -3.6, "upper_mark_eV": -0.2}, "Te 5s": {"electrons_per_atom": 1.7, "centre_eV": -12.77, "lower_mark_eV": -13.1, "upper_mark_eV": -11.2}, "Te 5p": {"electrons_per_atom": 4.6, "centre_eV": -4.59, "lower_mark_eV": -5.7, "upper_mark_eV": -2.7}}, "states_at_the_fermi_level_per_eV_per_atom": 0.69, "mean_states_per_eV_per_atom_in_ranges_from_the_fermi_level": {"−1.5 to 0 eV": 1.04, "−0.3 to 0 eV": 0.96, "0 to 0.3 eV": 0.63, "0 to 1.5 eV": 1.13}, "shares_at_the_fermi_level_percent": {"Sc 3d": 87, "Te 5p": 1, "the rest": 11}, "states_at_the_fermi_level_per_eV_per_atom_of_its_element": {"Sc 3d": 0.74, "Te 5s": 0.005, "Te 5p": 0.048}}, "structure": {"cell": {"a": 7.769, "b": 15.61, "c": 17.397}, "sites": [["Sc", "4a", 0, 0.0144, 0], ["Sc", "4a", 0, 0.068, 0.2078], ["Sc", "4a", 0, 0.1368, 0.768], ["Sc", "4a", 0, 0.1825, 0.3692], ["Sc", "4a", 0, 0.2251, 0.5907], ["Sc", "4a", 0, 0.2647, 0.0777], ["Sc", "4a", 0, 0.3254, 0.8626], ["Sc", "4a", 0, 0.3872, 0.3067], ["Sc", "4a", 0, 0.4234, 0.715], ["Sc", "4a", 0, 0.4755, 0.4862], ["Sc", "8b", 0.2176, 0.0117, 0.3446], ["Sc", "8b", 0.2179, 0.2384, 0.2321], ["Sc", "8b", 0.2191, 0.1744, 0.9248], ["Sc", "8b", 0.2189, 0.4259, 0.1514], ["Te", "8b", 0.2469, 0.3802, 0.59], ["Te", "8b", 0.2485, 0.3694, 0.9868]], "relaxed_in": "r²SCAN", "starting_structure": "a calculated one from the Materials Project"}, "ground_state": {"method": "r²SCAN", "program": "our DFT code", "energy_above_hull_meV_per_atom": 1, "magnetic_order": "ferrimagnetic", "kind_of_order_is_decided_in_this_method": false}, "notes_on_the_results": {"notes": ["Within 1.5 eV of the Fermi level the density of states, per eV and atom and averaged over about 0.1 eV, is highest (1.65) at −0.35 eV. It stays above half of that from −1.13 to −0.12 eV. Within 1.5 eV of the Fermi level it is lowest (0.47) at −1.35 eV.", "The remaining notes are on the crystal's structure and ground state.", "DFT often gives a metal weak moments that the real one lacks, so this one's may not be real."]}, "run_times": {"this_property": ["Our DFT code, r²SCAN single point with density of states (44 atoms, 75 k-points, 400-point k-mesh for the density of states, spin-polarised): 30 min on 16 vCPUs (AMD EPYC)."]}}